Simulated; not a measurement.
{"formula": "LuPdIn", "space_group": "P-62m", "property": "Bader charges", "method": {"name": "r²SCAN, with Bader's analysis of the density", "program": "our DFT code", "known_error": "In our tests on over 100 crystals, our DFT code's and VASP's mean charges of an element differed by 0.01 e in the median, and by about 0.3 e at most, in perchlorates, where our DFT code's match a calculation with all the electrons."}, "notes": ["Sites are numbered by element in the order of the structure's list, and are given only where an element's atoms differ by 0.05 e or more.", "A Bader charge is not an oxidation state: in a salt it's usually smaller, and in an alloy it also counts how the atoms share the space.", "Our own script averages the atoms' charges, and gives any maximum of the density on a bond between two like atoms of a non-metal or metalloid to those atoms.", "Electrons between the atoms, as in an electride, count as an atom's unless the density has a maximum there."], "caution": "The crystal's structure or ground state is in some doubt; see the notes after the results.", "structure": {"cell": {"a": 7.716, "c": 3.617}, "sites": [["Lu", "3f", 0.4033, 0, 0], ["Pd", "1a", 0, 0, 0], ["Pd", "2d", "1/3", "2/3", 0.5], ["In", "3g", 0.7334, 0, 0.5]], "relaxed_in": "r²SCAN", "starting_structure": "a calculated one from the Materials Project"}, "values": {"mean_charges_e": {"Lu": 1.63, "Pd": -1.4, "In": -0.22}, "charges_of_unlike_sites_e": {"Pd1": -1.14, "Pd2": -1.54}, "mean_basin_volumes_Å3": {"Lu": 15.4, "Pd": 24.1, "In": 22.7}}, "ground_state": {"method": "r²SCAN", "program": "our DFT code", "energy_above_hull_meV_per_atom": 0, "magnetic_order": "none"}, "notes_on_the_results": {"notes": ["The remaining notes are on the crystal's structure and ground state.", "Learned potentials relaxed some other structures of this formula and put them higher, and DFT didn't calculate them, so one may still be lower."]}, "run_times": {"this_property": ["Our DFT code, r²SCAN single point with Bader charges (9 atoms, 686 k-points): 67 s on 4 vCPUs (AMD EPYC)."]}}